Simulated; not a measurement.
{"formula": "C30H22", "space_group": "P-1", "property": "Bader charges", "method": {"name": "r²SCAN+rVV10, with Bader's analysis of the density", "program": "our DFT code", "known_error": "In our tests on over 100 crystals, our DFT code's and VASP's mean charges of an element differed by 0.01 e in the median, and by about 0.3 e at most, in perchlorates, where our DFT code's match a calculation with all the electrons."}, "notes": ["A Bader charge is not an oxidation state: in a salt it's usually smaller, and in an alloy it also counts how the atoms share the space.", "Our own script averages the atoms' charges, and gives any maximum of the density on a bond between two like atoms of a non-metal or metalloid to those atoms.", "The remaining notes are on the crystal's structure and ground state.", "In a crystal of molecules, the gap in r²SCAN+rVV10 was typically 35 to 45% narrower than by G₀W₀ in our tests."], "structure": {"cell": {"a": 5.945, "b": 8.322, "c": 10.621, "alpha": 105.59, "beta": 92.02, "gamma": 93.05}, "sites": [["C", "2i", 0.0125, 0.3467, 0.3124], ["C", "2i", 0.0908, 0.2952, 0.0845], ["C", "2i", 0.1151, 0.6428, 0.9386], ["C", "2i", 0.1542, 0.2904, 0.2106], ["C", "2i", 0.151, 0.0676, 0.7122], ["C", "2i", 0.1937, 0.5897, 0.7094], ["C", "2i", 0.1952, 0.1865, 0.6448], ["C", "2i", 0.2555, 0.5848, 0.8368], ["C", "2i", 0.3225, 0.0239, 0.787], ["C", "2i", 0.3471, 0.5382, 0.6013], ["C", "2i", 0.3912, 0.6458, 0.523], ["C", "2i", 0.4119, 0.2623, 0.6495], ["C", "2i", 0.4162, 0.7843, 0.2772], ["C", "2i", 0.4583, 0.3885, 0.5769], ["C", "2i", 0.4612, 0.9016, 0.2079], ["H", "2i", -0.0172, 0.0083, 0.7061], ["H", "2i", 0.0636, 0.3431, 0.4105], ["H", "2i", 0.0607, 0.2209, 0.5873], ["H", "2i", 0.1656, 0.6382, 0.0365], ["H", "2i", 0.2007, 0.2519, 0.0046], ["H", "2i", 0.2481, 0.7244, 0.2721], ["H", "2i", 0.3146, 0.2437, 0.2306], ["H", "2i", 0.2867, 0.9321, 0.8405], ["H", "2i", 0.3136, 0.7647, 0.5448], ["H", "2i", 0.3272, 0.9335, 0.1488], ["H", "2i", 0.4159, 0.5375, 0.8561]], "relaxed_in": "r²SCAN+rVV10", "starting_structure": "a measured one from the Crystallography Open Database"}, "values": {"mean_charges_e": {"C": -0.04, "H": 0.05}, "mean_basin_volumes_Å3": {"C": 11.1, "H": 6.8}}, "ground_state": {"method": "r²SCAN+rVV10", "program": "our DFT code", "energy_above_hull_meV_per_atom": 158, "magnetic_order": "none"}, "notes_on_the_results": {"notes": ["The basins leave out 4% of the cell, where the density is under 0.001 electrons per bohr³."]}, "run_times": {"this_property": ["Our DFT code, r²SCAN+rVV10 single point with Bader charges (52 atoms, 96 k-points): 31 s on 16 vCPUs (AMD EPYC)."]}}